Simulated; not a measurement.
{"formula": "RbNbO(SO4)2", "space_group": "Pnma", "property": "electronic permittivity and Born charges", "method": {"name": "HSE06 perturbation theory, with the ions held, on the structure from r²SCAN", "program": "dft", "known_error": "In our tests of HSE06 on 19 crystals without moments, the electronic permittivity was typically 2% from the measured one, and at worst 35% too low."}, "notes": ["The indices and the reflectance, at normal incidence, hold well below the gap and above the vibrations, and the polarisability is by Clausius and Mossotti's relation. A single permittivity is a mean over directions, and the single index and the reflectance follow from the mean electronic permittivity. The principal indices are listed lowest first, and the birefringence is their spread.", "Tensors have x along a and y in the plane of a and b, and a Born tensor is that of the atom at its site's listed position, with a row for each direction of the field. An element's sites are numbered in the structure's order.", "The remaining notes are on the crystal's structure and ground state.", "In a wide-gap oxide of Ti, V, Nb, Ta, Mo or W, the gap in r²SCAN is typically 0 to 15% below the measured edge of absorption, by our tests."], "caution": "Some of these results are doubtful; see the notes after them.", "structure": {"cell": {"a": 17.075, "b": 5.207, "c": 8.861}, "sites": [["Rb", "4c", 0.0632, 0.25, 0.1612], ["Nb", "4c", 0.3095, 0.25, 0.0735], ["S", "4c", 0.0666, 0.25, 0.626], ["S", "4c", 0.3072, 0.25, 0.4734], ["O", "4c", 0.0074, 0.25, 0.7417], ["O", "4c", 0.0417, 0.25, 0.4716], ["O", "4c", 0.2684, 0.25, 0.3266], ["O", "4c", 0.338, 0.25, 0.8907], ["O", "4c", 0.3915, 0.25, 0.4709], ["O", "8d", 0.1209, 0.0227, 0.6563], ["O", "8d", 0.2205, 0.5189, 0.0616]], "relaxed_in": "r²SCAN", "starting_structure": "a calculated one from the Materials Project"}, "values": {"electronic_permittivity": 2.59, "refractive_index": 1.61, "principal_refractive_indices": [1.558, 1.585, 1.679], "birefringence": 0.121, "reflectance_below_the_gap": 0.054, "electronic_polarisability_Å3_per_formula_unit": 16.3, "electronic_permittivity_tensor": [[2.51, 0, 0], [0, 2.82, 0], [0, 0, 2.43]], "born_charges_e": [{"site": "Rb", "mean": 1.35, "tensor": [[1.4, 0, -0.14], [0, 1.25, 0], [-0.09, 0, 1.4]]}, {"site": "Nb", "mean": 5.13, "tensor": [[4.71, 0, 0.44], [0, 6.46, 0], [0.26, 0, 4.21]]}, {"site": "S1", "mean": 4.07, "tensor": [[4.29, 0, 0.51], [0, 5.26, 0], [-0.17, 0, 2.67]]}, {"site": "S2", "mean": 4.04, "tensor": [[3.33, 0, -1.14], [0, 4.76, 0], [0.13, 0, 4.04]]}, {"site": "O1", "mean": -1.35, "tensor": [[-1.57, 0, 0.58], [0, -1.23, 0], [0.43, 0, -1.26]]}, {"site": "O2", "mean": -1.22, "tensor": [[-1.14, 0, -0.58], [0, -1.07, 0], [-0.2, 0, -1.45]]}, {"site": "O3", "mean": -1.58, "tensor": [[-0.91, 0, 0.3], [0, -0.99, 0], [-0.25, 0, -2.82]]}, {"site": "O4", "mean": -1.04, "tensor": [[-0.73, 0, 0.2], [0, -0.69, 0], [0.31, 0, -1.72]]}, {"site": "O5", "mean": -1.35, "tensor": [[-1.95, 0, 0.1], [0, -1.09, 0], [0, 0, -1.01]]}, {"site": "O6", "mean": -2.06, "tensor": [[-2.0, 1.27, 0.13], [1.88, -3.36, -0.29], [0.19, -0.16, -0.82]]}, {"site": "O7", "mean": -1.97, "tensor": [[-1.72, 1.02, -0.5], [1.3, -2.98, 0.82], [-0.37, 0.72, -1.2]]}]}, "ground_state": {"method": "r²SCAN", "program": "dft", "energy_above_hull_meV_per_atom": 0, "magnetic_order": "none"}, "notes_on_the_results": {"notes": ["Those differ slightly, which adds to the error of any difference between the runs, and can by itself fail a check.", "The field's k-mesh was a little too coarse. So HSE06's response is corrected by two thirds of the change that r²SCAN shows from that mesh to a converged one, since HSE06's electronic permittivity changed by about that share in our tests. Uncorrected, the mean electronic permittivity is 2.58.", "The structure's stability wasn't tested in HSE06. In r²SCAN a vibration at Γ is imaginary, at 33i cm⁻¹."]}, "run_times": {"this_property": ["HSE06 single point (52 atoms, 6 k-points): 50 s on 16 vCPUs (Intel Xeon).", "HSE06 DFPT permittivity and Born charges with their ground state (52 atoms, 6 k-points): 20 min on 32 vCPUs (Intel Xeon).", "r²SCAN DFPT permittivity and Born charges with their ground state (52 atoms, 6 k-points): 4.2 min on 16 vCPUs (Intel Xeon).", "r²SCAN DFPT permittivity and Born charges with their ground state (52 atoms, 12 k-points, further k-points of its own for the field's response): 69 s on 16 vCPUs (Intel Xeon).", "Together these used 12 vCPU-hours."]}}